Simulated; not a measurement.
{"formula": "TlCrVCl6", "space_group": "P-31c", "property": "magnetic ordering temperature, exchange couplings and magnons", "method": {"name": "r²SCAN+U+rVV10 (U = 1 eV on Cr and 1 eV on V) fit to collinear orders' energies, with a classical Monte Carlo", "program": "The DFT code and UppASD 6.0.2", "known_error": "On oxides and fluorides with a U it was mostly too low, and came within a quarter of the measured ordering temperature for 7 of 9 in our first test but only 1 of 11 in a second, where it gave 0.1 to 2 times the measured one, and it was far too high for a ferromagnetic iodide."}, "notes": ["These values belong to the calculated collinear order, which may well not be the real one, and another order would have others.", "The couplings are from the energies of collinear orders, with the relaxed crystal held. 10 runs were made, in cells of up to 36 atoms. The k-meshes have 24 to 48 points.", "The Curie–Weiss temperature is much rougher than an ordering temperature, and can have the wrong sign where couplings compete.", "A coupling's neighbours are the number of such pairs that an atom of its first site has, on average.", "With the same couplings, quantum spins S would have mean-field and Curie–Weiss temperatures (S + 1)/S times as large as these classical ones.", "With a U the couplings and magnons may still be too strong. Classical spins order too low, which can hide that in the temperature.", "The values leave out spin–orbit coupling.", "The remaining notes are on the crystal's structure and ground state.", "In our tests on five chlorides and bromides, the gap in r²SCAN with a U was up to 1.5 eV too narrow.", "r²SCAN+U+rVV10 can choose the wrong magnetic order, or give one to a crystal that really has none."], "caution": "Some of these results are doubtful; see the notes after them.", "values": {"curie_temperature_K": 34, "mean_field_temperature_K": 92, "curie_weiss_temperature_K": 92, "model_keeps_the_order": true, "magnon_bandwidth_meV": 32, "mean_spins_with_what_they_induce_μB": {"Cr": 3.0, "V": 3.0}, "chief_couplings": [{"pair": "Cr–V", "distance_Å": 3.62, "neighbours": 3, "J_meV": 7.91}]}, "structure": {"cell": {"a": 6.264, "c": 14.088}, "sites": [["Tl", "2b", 0, 0, 0], ["Cr", "2c", "1/3", "2/3", 0.25], ["V", "2d", "2/3", "1/3", 0.25], ["Cl", "12i", 0.0133, 0.3701, 0.1533]], "relaxed_in": "r²SCAN+U+rVV10 (U = 1 eV on Cr and 1 eV on V)", "starting_structure": "a calculated one from the Alexandria database"}, "ground_state": {"method": "r²SCAN+U+rVV10", "program": "dft", "energy_above_hull_meV_per_atom": 35, "magnetic_order": "ferromagnetic", "kind_of_order_is_decided_in_this_method": false}, "notes_on_the_results": {"notes": ["They are fitted to E = −Σ J e·e over pairs of unit vectors, so a positive J favours parallel spins. There are 5 couplings, out to 7.2 Å, which take in those of longer bonds. Of the couplings, 4 are too small to tell from none, and taken as none. The fit misses the energies by 0.26 meV per spin, where those energies span 24 meV per spin. So large a misfit could hide weak couplings that matter, so the results are rough.", "All of one atom's couplings add up to: Cr +23.7, V +23.7 meV.", "In the model this order is stable against every small turn, so no spiral, canting or other order lies lower.", "In one direction its order has next to no stiffness, since its layers or chains are hardly coupled or since couplings cancel, and a lone layer or chain of such spins never quite orders. So the Monte Carlo's figure is only an estimate: the temperature at which the order spreads across the finite sample that was simulated, or across one of its layers. Whether and where the real crystal orders would depend on its anisotropy and on quantum fluctuations, which are left out.", "The magnons are from linear spin-wave theory without anisotropy, and some spins twist almost freely, at least in one direction, so no stiffness is given for the long waves.", "The remaining notes are on the crystal's structure and ground state.", "The magnetic order is undecided, since the lowest states are too close to rank with confidence.", "The gap depends on the order: in r²SCAN+U+rVV10 and on the same k-points, another state, with opposed spins and no net moment, has a gap that is 0.12 eV wider."]}, "run_times": {"this_property": ["r²SCAN+U+rVV10 single point, 10 runs (spin-polarised): from 6 s (18 atoms, 48 k-points) to 69 s (36 atoms, 24 k-points) on 16 vCPUs, summing to 4.6 min.", "UppASD, classical Heisenberg Monte Carlo temperature scan with the model's ground state and spin waves (4 spins and 6 couplings per cell, supercells of some thousands of spins): 33 s on 16 vCPUs (Intel Xeon).", "Together these used 82 vCPU-minutes."]}}